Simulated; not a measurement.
{"formula": "Mg30CoCrO32", "space_group": "P4/mmm", "property": "refractive index and optical absorption", "method": {"name": "r²SCAN+U by independent particles, moved to HSE06's gap, without excitons, local fields, phonons or spin–orbit coupling", "program": "dft", "known_error": "We have no test on magnets, and in our tests on 54 other crystals with direct gaps over 1.2 eV, it missed the refractive index measured below the gap by 3% on average."}, "notes": ["In a magnet one shift for all transitions is crude, and those within an ion's own shell, which colour many such crystals, are missing.", "The onsets share the error of HSE06's gap. In our tests on 44 magnetic insulators of 3d metals, HSE06 missed the measured gap, mostly an edge of absorption, by 0.7 eV on average, and was usually too wide.", "The remaining notes are on the crystal's structure and ground state.", "In our tests on oxides, the gap in r²SCAN with a U missed measured ones by 0.5 eV on average, and was about as often too wide as too narrow.", "r²SCAN+U can choose the wrong magnetic order, or give one to a crystal that really has none."], "caution": "The crystal's structure or ground state is in some doubt; see the notes after the results.", "values": {"refractive_index_at_long_wavelengths": 1.76, "electronic_permittivity": 3.1, "refractive_index_at_589_nm": 1.8, "refractive_index_at_589_nm_by_polarisation": {"across c": 1.76, "along c": 1.88}, "birefringence_at_long_wavelengths": 0.062, "birefringence_at_589_nm": 0.117, "abbe_number": null, "onset_of_direct_absorption_at_1_per_μm_eV": 2.89, "onset_above_band_gap_eV": 0.82, "onset_of_direct_absorption_at_10_per_μm_eV": 2.94, "direct_absorption_at_589_nm_per_μm": 0, "efficiency_of_an_ideal_solar_cell_0.5_μm_thick_by_direct_absorption_percent": 3.6}, "structure": {"cell": {"a": 8.41, "c": 8.424}, "sites": [["Mg", "1a", 0, 0, 0], ["Mg", "1b", 0, 0, 0.5], ["Mg", "2e", 0, 0.5, 0.5], ["Mg", "2f", 0, 0.5, 0], ["Mg", "4j", 0.252, 0.252, 0], ["Mg", "4k", 0.2492, 0.2492, 0.5], ["Mg", "8s", 0.2503, 0, 0.2488], ["Mg", "8t", 0.2511, 0.5, 0.2452], ["Co", "1c", 0.5, 0.5, 0], ["Cr", "1d", 0.5, 0.5, 0.5], ["O", "2g", 0, 0, 0.2514], ["O", "2h", 0.5, 0.5, 0.2657], ["O", "4i", 0, 0.5, 0.2538], ["O", "4l", 0.2488, 0, 0], ["O", "4m", 0.2512, 0, 0.5], ["O", "4n", 0.2391, 0.5, 0], ["O", "4o", 0.2567, 0.5, 0.5], ["O", "8r", 0.2507, 0.2507, 0.2507]], "relaxed_in": "r²SCAN+U (U = 2.3 eV on Co and 1 eV on Cr)", "starting_structure": "a calculated one from the Materials Project"}, "ground_state": {"method": "r²SCAN+U", "program": "dft", "energy_above_hull_meV_per_atom": 25, "magnetic_order": "ferromagnetic", "kind_of_order_is_decided_in_this_method": false}, "notes_on_the_results": {"notes": ["Every transition is moved up by 0.64 eV, which makes the least direct gap 2.69 eV, as in HSE06. The band gap in HSE06 is 2.07 eV, and without phonons nothing is absorbed between the two. The calculated cell is nearly 32 copies of a smaller one, whose bands it folds together, so the least direct gap here may be an indirect gap of that smaller cell.", "The transition across r²SCAN+U's least direct gap, at R in this cell's folded zone, is forbidden or nearly so: its Kane energy 2|p|²/m is under 0.01 eV. The first transition at that point whose mean Kane energy is 1 eV or more lies 0.47 eV higher.", "Some polarisation reaches 1 per μm at 2.88 eV, and each has done so by 5.50 eV. But they don't all reach it at once until 5.70 eV. By axis, it is first reached at 5.50 eV across c and 2.88 eV along c.", "Up to 10 eV, the mean ε₂, smoothed by 0.1 eV, has peaks of 0.88 at 3.2 eV and 1.6 at 7.5 eV.", "The mean index rises by 0.0493 from 656 to 486 nm, for an Abbe number of 16.2, which doesn't count, since the crystal absorbs at or near those wavelengths.", "Sunlight (AM1.5G) offers 13.0 mA/cm² above the band gap of 2.07 eV, of which a film 500 nm thick on a mirror, with no reflection at its front, absorbs 2.2 by direct transitions. With only the radiative loss of a perfect absorber with that gap, a film's efficiency would be 3.6%.", "The remaining notes are on the crystal's structure and ground state.", "The lowest calculated mixture of competing phases rests on the fitted energy of Co, with which that metal's compounds are usually off by 0.1 eV for each of its atoms, and seldom by over 0.3. Alloys and other metal-rich compounds of Co are left out in r²SCAN+U, and one of them might lower the mixture.", "The magnetic order is undecided, since the lowest states are too close to rank with confidence."]}, "run_times": {"this_property": ["HSE06 single point with band energies (64 atoms, 8 k-points, bands at 4 k-points, spin-polarised): 48 s on 32 vCPUs (Intel Xeon).", "r²SCAN+U single point with independent-particle optics (64 atoms, 96 k-points, 48-point k-mesh for the optics, 423 bands, k·p interpolation between the k-points, spin-polarised): 3.1 min on 16 vCPUs (Intel Xeon).", "r²SCAN+U single point with independent-particle optics (64 atoms, 96 k-points, 1 k-point for the optics, 92 empty bands, spin-polarised): 2.5 min on 16 vCPUs (Intel Xeon).", "Together these used 1.9 vCPU-hours."]}}